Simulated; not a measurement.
{"formula": "Sc4MgRhCu2", "space_group": "R-3m", "property": "plasma frequency and Fermi velocity", "method": {"name": "r²SCAN", "program": "The DFT code and BoltzTraP2 26.3.1", "known_error": "In our tests on 28 metals, its plasma frequencies missed the measured ones by 13% in the median and were mostly too high, most of all in the magnets Fe and FeSn, at 1.7 and 2.6 times the measured."}, "notes": ["BoltzTraP2 interpolated the bands from 1030 irreducible k-points. The sums over the Fermi surface are at 300 K, without spin–orbit coupling. The plasma frequency is Drude's, unscreened. All electrons are taken to have one mean free path λ, which isn't calculated. Correlations that make electrons heavier are left out."], "structure": {"cell": {"a": 4.677, "c": 23.1}, "sites": [["Sc", "6c", 0, 0, 0.1323], ["Sc", "6c", 0, 0, 0.3849], ["Mg", "3a", 0, 0, 0], ["Rh", "3b", 0, 0, 0.5], ["Cu", "6c", 0, 0, 0.2591]], "relaxed_in": "r²SCAN", "starting_structure": "a calculated one from the Alexandria database"}, "values": {"plasma_frequency_eV": 4.09, "rms_fermi_velocity_1e5_m_per_s": 3.97, "resistivity_times_mean_free_path_1e-16_ohm_m2": 12.4, "lowest_plasma_frequency_eV": 3.61, "highest_plasma_frequency_eV": 4.32, "resistivity_times_mean_free_path_along_best_axis_1e-16_ohm_m2": 11.1, "resistivity_times_mean_free_path_along_worst_axis_1e-16_ohm_m2": 15.9}, "ground_state": {"method": "r²SCAN", "program": "dft", "energy_above_hull_meV_per_atom": 37, "magnetic_order": "none"}, "notes_on_the_results": {"notes": ["The plasma frequency is 4.32 eV in the ab plane and 3.61 along c, with a root mean square of 4.09. On their own k-mesh, these sums have 0.74 states per eV and atom at the Fermi level.", "The resistivity times λ is 11.1 × 10⁻¹⁶ Ω m² in the ab plane and 15.9 along c, with a harmonic mean of 12.4."]}, "run_times": {"this_property": ["r²SCAN single point with band energies, 2 runs (8 atoms, 338 k-points): 16 s (bands at 58 k-points) and 22 s (bands at 144 k-points) on 4 vCPUs (AMD EPYC).", "r²SCAN single point with band energies, 5 runs (8 atoms, 338 k-points): from 13 s (bands at 320 k-points) to 22 s (bands at 1,030 k-points) on 16 vCPUs (AMD EPYC), summing to 79 s.", "BoltzTraP2, band interpolation and Boltzmann transport, 4 runs (8 atoms, 5 bands): from 3 s (144 irreducible k-points) to 9 s (1,030 irreducible k-points) on 4 vCPUs (AMD EPYC), summing to 21 s.", "Together these used 25 vCPU-minutes."]}}